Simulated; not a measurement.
{"formula": "Au", "space_group": "Fm-3m", "property": "thermal expansion", "method": {"name": "the quasi-harmonic approximation to first order (Grüneisen's relation), by finite displacements in r²SCAN", "program": "The DFT code for the forces and stresses, with our own scripts for the phonons and their sums", "known_error": "In our test of r²SCAN on 24 metals, mostly elements, the mean coefficient near 300 K was typically 10% from the measured one, and nine in ten were within 27%."}, "notes": ["The phonons are frozen waves at 6 special wavevectors, in supercells of up to 6 atoms, with the crystal pulled and pushed by up to 0.8%.", "The modes and the stiffness are kept as at 0 K, so above 300 K a real crystal's coefficient usually rises further than these do.", "The full quasi-harmonic approximation, which lets the crystal soften as it swells, is no surer than the first order. Here it takes each frequency as a straight line in the strain, which raised its value by 1 to 8% in our test on seven cubic crystals.", "In our test, a finer set of wavevectors typically moved the Grüneisen parameter of a group of modes by under 0.1, but by up to 0.4, and its mean frequency by up to 6%.", "Left out are defects, melting and other changes of phase, and any anharmonicity beyond the modes' shift with strain.", "The electrons are smeared by 0.25 eV, which weakens any anomaly that comes from the Fermi surface.", "A mean coefficient is over the directions, and at one temperature unless a range is named. The bulk moduli are Reuss's bound. Those at 0 and 300 K are the static lattice's at those temperatures' volumes, so they have only the softening that comes from swelling. The modes are grouped by frequency, and their Grüneisen parameters are weighted by heat capacity. Those, the thermal pressures and any compliances are at the volume of 0 K with zero-point motion, and the mean coefficient is the thermal pressure over three times the modulus there.", "The values leave out spin–orbit coupling."], "values": {"mean_linear_expansion_at_300_K_1e-6_per_K": 18.8, "mean_linear_expansion_by_temperature_1e-6_per_K": {"100 K": 17.0, "200 K": 18.5, "300 K": 18.8, "400 K": 19.0, "500 K": 19.0, "700 K": 19.1, "1000 K": null, "1300 K": null}, "mean_linear_expansion_from_300_to_1000_K_1e-6_per_K": null, "fully_quasi_harmonic_expansion_at_300_K_1e-6_per_K": 23, "mean_gruneisen_parameter_at_300_K": 3.64, "mean_frequency_by_third_of_the_modes_cm-1": {"lowest": 47, "middle": 75, "highest": 120}, "gruneisen_parameter_by_third_of_the_modes": {"lowest": 3.8, "middle": 3.9, "highest": 3.2}, "part_of_mean_expansion_by_third_of_the_modes_1e-6_per_K": {"lowest": 6.6, "middle": 6.7, "highest": 5.5}, "thermal_pressure_at_300_K_MPa_per_K": 8.5, "zero_point_swelling_percent_of_volume": 0.32, "volume_at_300_K_Å3_per_atom": 17.84, "density_at_300_K_g_per_cm3": 18.33, "static_bulk_modulus_GPa": 153, "bulk_modulus_at_0_K_GPa": 151, "bulk_modulus_at_300_K_GPa": 139, "heat_capacity_at_constant_pressure_at_300_K_J_per_K_mol_atoms": 26.3, "specific_heat_at_300_K_J_per_g_K": 0.134, "electrons_part_of_heat_capacity_J_per_K_mol_atoms": 0.2}, "measured": ["The measured bulk modulus is 172.5 GPa, at 300 K, by ultrasonic pulse-echo, on a single crystal (Chang and Himmel, UCRL-16697, 1966).", "The measured heat capacity is 25.22 J/(K·mol of atoms), at 298 K, by isothermal calorimetry (Hawkins, thesis, 1970).", "The measured linear thermal expansion is 14.27 × 10⁻⁶/K, at 300 K (quoted by Pamato et al., Journal of Applied Crystallography, 2018).", "The measured Grüneisen parameter is 2.95, at room temperature, from the thermodynamic definition (quoted by Graf et al., arXiv:cond-mat/0307750, 2003).", "Measured: Grüneisen parameter 2.91 (high-temperature harmonic limit, corrected to fixed volume, thermal expansion and bulk modulus).", "Measured: Grüneisen parameter 2.95 (fcc, 298 K).", "Measured: bulk modulus 166 GPa (approximate).", "Measured: bulk modulus 172 GPa.", "Measured: density 19.32 g/cm³ (fcc, 273 K).", "Measured: density 19.3 g/cm³ (fc cubic, 293 K).", "Measured: density 19.32 g/cm³ (cast).", "Measured: heat capacity 25.6 J/(mol K), or 25.6 J/(K·mol of atoms) (300 K).", "Measured: heat capacity 25.4 J/(mol K), or 25.4 J/(K·mol of atoms) (293 K).", "Measured: heat capacity 25.6 J/(mol K), or 25.6 J/(K·mol of atoms) (fcc).", "Measured: linear thermal expansion coefficient 14.2 10⁻⁶/K (at STP).", "Measured: linear thermal expansion coefficient 14 10⁻⁶/K (bonding wire).", "Measured: linear thermal expansion coefficient 14.2 10⁻⁶/K (annealed).", "Measured: volume 16.96 Å³/atom (diffraction).", "Measured: volume 16.88 Å³/atom (293 K, diffraction)."], "structure": {"cell": {"a": 4.124}, "sites": [["Au", "4a", 0, 0, 0]], "relaxed_in": "r²SCAN", "starting_structure": "a measured one from the Crystallography Open Database"}, "ground_state": {"method": "r²SCAN", "program": "dft", "energy_above_hull_meV_per_atom": 0, "magnetic_order": "none"}, "notes_on_the_results": {"notes": ["The wavevectors were chosen by the learned potentials PET-OMAD and PET-MAD, which give 16.4 and 15.5 × 10⁻⁶/K for the mean coefficient, on structures that the potentials relaxed and DFT didn't. In our tests such a set typically missed a denser one's mean coefficient by 1%, and one time in ten by 4%.", "By 1000 K its mean length has changed by over 1.7%, beyond which this first-order theory isn't trusted. At face value, and if the crystal stays solid, its mean coefficients in 10⁻⁶/K are 19.1 at 1000 K, 19.2 at 1300 K and an average of 19.1 from 300 to 1000 K, none of which is counted as a result.", "No mode at these wavevectors has a negative Grüneisen parameter.", "In DFT the crystal passes our test of stability at the wavevectors that give these numbers, near the volume that zero-point motion gives it. It is stable throughout the zone in the learned potentials PET-OMAD, PET-MAD and PET-OMat, on structures that the potentials relaxed and DFT didn't.", "In our test the first-order coefficient in plain r²SCAN was a third too high for Au.", "A separate calculation of its harmonic spectrum, by frozen waves, found no imaginary mode at its own wavevectors."]}, "run_times": {"this_property": ["The learned potential PET-OMAD, relaxation, and quasi-harmonic phonons in supercells (1-atom unit cell): 24 s on 4 vCPUs (AMD EPYC).", "The learned potential PET-MAD, relaxation, and quasi-harmonic phonons in supercells (1-atom unit cell): 29 s on 4 vCPUs (AMD EPYC).", "The learned potential PET-OMat, relaxation, and quasi-harmonic phonons in supercells (1-atom unit cell): 25 s on 4 vCPUs (AMD EPYC).", "r²SCAN single point, 18 runs: from 3 s (1 atom, 23×23×23 k-mesh) to 46 s (6 atoms, 294 k-points) on 4 vCPUs, summing to 7.0 min.", "Together these used 33 vCPU-minutes."]}}